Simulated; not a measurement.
{"formula": "PaTeClO6", "space_group": "Imma", "property": "spin–orbit splittings at the band edges", "method": {"name": "r²SCAN with spin–orbit coupling", "program": "dft", "known_error": "In our tests on 11 semiconductors with no atom heavier than tellurium, r²SCAN's split-off energies were typically 5% under the measured ones (in Carrier and Wei, arXiv:cond-mat/0403409), while its gaps are usually too narrow, and its spin splittings have had only one test against measurement (Sakano et al., arXiv:1205.3005)."}, "notes": ["The bands, and so the gap, were made self-consistent with spin–orbit coupling, with no atom moved.", "The crystal has an inversion, which with time reversal keeps every level twofold, so no band's spins are split.", "Coordinates of k are in the reciprocal axes of the conventional cell.", "The remaining notes are on the crystal's structure and ground state.", "Few compounds of Pa have been made, so a missing competing phase is likelier than usual.", "Where empty 5f levels set the gap, that in r²SCAN can be far narrower than a hybrid functional's, and we haven't tested it against measurement."], "structure": {"cell": {"a": 7.229, "b": 8.684, "c": 10.422}, "sites": [["Pa", "4a", 0, 0, 0], ["Te", "4c", 0.25, 0.25, 0.25], ["Cl", "4e", 0, 0.25, 0.7407], ["O", "4e", 0, 0.25, 0.3156], ["O", "4e", 0, 0.25, 0.9028], ["O", "16j", 0.1946, 0.0951, 0.1253]], "relaxed_in": "r²SCAN", "starting_structure": "a calculated one from the Alexandria database"}, "values": {"r²SCAN_gap_without_the_coupling_eV": 2.36, "r²SCAN_gap_with_the_coupling_eV": 2.41, "valence_top_at": "zone-boundary point k = (0, 0, 1)", "conduction_bottom_at": "zone-boundary point k = (0, 0, 1)", "valence_spin_splitting_meV": 0, "valence_spin_splitting_coefficient_α_eV_Å": 0, "conduction_spin_splitting_meV": 0, "conduction_spin_splitting_coefficient_α_eV_Å": 0}, "ground_state": {"method": "r²SCAN", "program": "dft", "energy_above_hull_meV_per_atom": 90, "magnetic_order": "none"}, "notes_on_the_results": {"notes": ["Without the coupling, neither edge is a threefold level that lies clear of the other bands, so no split-off energy is given."]}, "run_times": {"this_property": ["r²SCAN+SOC single point with band energies (18 atoms, 32 k-points, with a search for the band edges over many further k-points): 17 s on 16 vCPUs (AMD EPYC)."]}}